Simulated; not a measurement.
{"formula": "Rb3V2Br9", "space_group": "P6_3/mmc", "property": "infrared spectrum", "method": {"name": "r²SCAN+U+rVV10 (U = 1 eV on V), from the harmonic vibrations at Γ and the Born charges, with those charges from Berry phases, and with the electronic permittivity in HSE06", "program": "dft", "known_error": "In our tests of r²SCAN on 200 measured infrared and Raman lines of 41 crystals, half of the frequencies were within 1.6% and nine in ten within 7%, soft ones worst, but no intensity was compared with a measurement; none of those tests was on a magnet."}, "notes": ["In our tests HSE06's electronic permittivity was 5% below the measured one in MnO, and 7 to 25% below PBEsol+U's in four oxides.", "By symmetry, the optical modes are 5A1g + 6E1g + 8E2g, seen in Raman spectra alone; 5A2u + 7E1u, seen in infrared spectra alone; and A1u + 2A2g + 6B1g + 2B1u + B2g + 5B2u + 6E2u, seen in neither.", "Only a few kinds of bond are examined in naming a mode's motion, so it may also stretch others.", "The lines are at their harmonic, transverse frequencies. Stability away from Γ wasn't calculated. Intensities are areas, averaged over directions and for a mole of the formula as it's written. A relative one has the largest as 100, and is null where symmetry forbids the line. Brackets give the direction of the field that is absorbed. Only the main shares of the kinetic energy are given.", "The remaining notes are on the crystal's structure and ground state.", "In our tests on five chlorides and bromides, the gap in r²SCAN with a U was up to 1.5 eV too narrow.", "r²SCAN+U+rVV10 can choose the wrong magnetic order, or give one to a crystal that really has none."], "caution": "Some of these results are doubtful; see the notes after them.", "values": {"infrared_active_lines": 12, "strongest_line_cm-1": 276, "its_intensity_km_per_mol": 839, "total_intensity_km_per_mol": 1583, "highest_polar_longitudinal_frequency_cm-1": 301, "lines": [{"frequency_cm-1": 16, "symmetry": "E2u", "relative_intensity": null, "raman_active": false, "kinetic_energy": "Br 69%, Rb 27%", "motion": "turns V₂Br₉ groups"}, {"frequency_cm-1": 19, "symmetry": "E2g", "relative_intensity": null, "raman_active": true, "kinetic_energy": "Br 71%, Rb 17%", "motion": "shifts V₂Br₉ groups"}, {"frequency_cm-1": 23, "symmetry": "A2g", "relative_intensity": null, "raman_active": false, "kinetic_energy": "Br 100%", "motion": "turns V₂Br₉ groups"}, {"frequency_cm-1": 24, "symmetry": "E1g", "relative_intensity": null, "raman_active": true, "kinetic_energy": "Br 91%", "motion": "turns V₂Br₉ groups"}, {"frequency_cm-1": 34, "symmetry": "B1u", "relative_intensity": null, "raman_active": false, "kinetic_energy": "Br 100%", "motion": "turns V₂Br₉ groups"}, {"frequency_cm-1": 39, "symmetry": "B1g", "relative_intensity": null, "raman_active": false, "kinetic_energy": "Br 54%, Rb 38%", "motion": "shifts V₂Br₉ groups"}, {"frequency_cm-1": 45, "symmetry": "E1u (⊥ c)", "relative_intensity": 1, "raman_active": false, "kinetic_energy": "Rb 56%, Br 43%"}, {"frequency_cm-1": 46, "symmetry": "E2g", "relative_intensity": null, "raman_active": true, "kinetic_energy": "Br 92%", "motion": "bends V₂Br₉ groups"}, {"frequency_cm-1": 49, "symmetry": "B2g", "relative_intensity": null, "raman_active": false, "kinetic_energy": "Br 100%", "motion": "bends V₂Br₉ groups"}, {"frequency_cm-1": 52, "symmetry": "E1g", "relative_intensity": null, "raman_active": true, "kinetic_energy": "Rb 89%"}, {"frequency_cm-1": 52, "symmetry": "E2g", "relative_intensity": null, "raman_active": true, "kinetic_energy": "Rb 93%"}, {"frequency_cm-1": 54, "symmetry": "A1g", "relative_intensity": null, "raman_active": true, "kinetic_energy": "Rb 97%"}, {"frequency_cm-1": 55, "symmetry": "A2u (∥ c)", "relative_intensity": 1, "raman_active": false, "kinetic_energy": "Rb 89%"}, {"frequency_cm-1": 56, "symmetry": "B1g", "relative_intensity": null, "raman_active": false, "kinetic_energy": "Rb 98%"}, {"frequency_cm-1": 57, "symmetry": "A1u", "relative_intensity": null, "raman_active": false, "kinetic_energy": "Br 100%", "motion": "bends V₂Br₉ groups"}, {"frequency_cm-1": 57, "symmetry": "B2u", "relative_intensity": null, "raman_active": false, "kinetic_energy": "Rb 76%, Br 23%"}, {"frequency_cm-1": 57, "symmetry": "E2u", "relative_intensity": null, "raman_active": false, "kinetic_energy": "Rb 71%, Br 26%"}, {"frequency_cm-1": 57, "symmetry": "E1u (⊥ c)", "relative_intensity": 1, "raman_active": false, "kinetic_energy": "Br 70%, Rb 29%", "motion": "bends V₂Br₉ groups"}, {"frequency_cm-1": 58, "symmetry": "A2u (∥ c)", "relative_intensity": 9, "raman_active": false, "kinetic_energy": "Rb 85%"}, {"frequency_cm-1": 60, "symmetry": "B1g", "relative_intensity": null, "raman_active": false, "kinetic_energy": "Rb 61%, Br 30%"}, {"frequency_cm-1": 61, "symmetry": "E1u (⊥ c)", "relative_intensity": 14, "raman_active": false, "kinetic_energy": "Rb 81%, Br 17%"}, {"frequency_cm-1": 62, "symmetry": "E2g", "relative_intensity": null, "raman_active": true, "kinetic_energy": "Rb 76%, Br 22%"}, {"frequency_cm-1": 77, "symmetry": "E2u", "relative_intensity": null, "raman_active": false, "kinetic_energy": "Br 96%", "motion": "bends V₂Br₉ groups"}, {"frequency_cm-1": 81, "symmetry": "A2g", "relative_intensity": null, "raman_active": false, "kinetic_energy": "Br 100%", "motion": "bends V₂Br₉ groups"}, {"frequency_cm-1": 82, "symmetry": "B1u", "relative_intensity": null, "raman_active": false, "kinetic_energy": "Br 100%", "motion": "bends V₂Br₉ groups"}, {"frequency_cm-1": 83, "symmetry": "E1g", "relative_intensity": null, "raman_active": true, "kinetic_energy": "Br 87%", "motion": "bends V₂Br₉ groups"}, {"frequency_cm-1": 89, "symmetry": "B2u", "relative_intensity": null, "raman_active": false, "kinetic_energy": "Br 70%, Rb 24%", "motion": "bends V₂Br₉ groups"}, {"frequency_cm-1": 90, "symmetry": "E1u (⊥ c)", "relative_intensity": 1, "raman_active": false, "kinetic_energy": "Br 90%", "motion": "bends V₂Br₉ groups"}, {"frequency_cm-1": 92, "symmetry": "A1g", "relative_intensity": null, "raman_active": true, "kinetic_energy": "Br 92%", "motion": "bends V₂Br₉ groups"}, {"frequency_cm-1": 94, "symmetry": "E2g", "relative_intensity": null, "raman_active": true, "kinetic_energy": "Br 94%", "motion": "bends V₂Br₉ groups"}, {"frequency_cm-1": 107, "symmetry": "E1g", "relative_intensity": null, "raman_active": true, "kinetic_energy": "Br 85%", "motion": "stretches V–Br antisymmetrically"}, {"frequency_cm-1": 110, "symmetry": "E2u", "relative_intensity": null, "raman_active": false, "kinetic_energy": "Br 84%, V 15%", "motion": "stretches V–Br antisymmetrically"}, {"frequency_cm-1": 115, "symmetry": "E2g", "relative_intensity": null, "raman_active": true, "kinetic_energy": "Br 94%", "motion": "bends V₂Br₉ groups"}, {"frequency_cm-1": 116, "symmetry": "A2u (∥ c)", "relative_intensity": 1, "raman_active": false, "kinetic_energy": "Br 93%", "motion": "bends V₂Br₉ groups"}, {"frequency_cm-1": 116, "symmetry": "E1u (⊥ c)", "relative_intensity": 2, "raman_active": false, "kinetic_energy": "Br 95%", "motion": "bends V₂Br₉ groups"}, {"frequency_cm-1": 117, "symmetry": "B1g", "relative_intensity": null, "raman_active": false, "kinetic_energy": "Br 95%", "motion": "bends V₂Br₉ groups"}, {"frequency_cm-1": 119, "symmetry": "E1g", "relative_intensity": null, "raman_active": true, "kinetic_energy": "Br 99%", "motion": "bends V₂Br₉ groups"}, {"frequency_cm-1": 120, "symmetry": "E2u", "relative_intensity": null, "raman_active": false, "kinetic_energy": "Br 97%", "motion": "bends V₂Br₉ groups"}, {"frequency_cm-1": 136, "symmetry": "E2g", "relative_intensity": null, "raman_active": true, "kinetic_energy": "Br 96%", "motion": "stretches V–Br"}, {"frequency_cm-1": 137, "symmetry": "B2u", "relative_intensity": null, "raman_active": false, "kinetic_energy": "Br 87%", "motion": "bends V₂Br₉ groups"}, {"frequency_cm-1": 138, "symmetry": "A1g", "relative_intensity": null, "raman_active": true, "kinetic_energy": "Br 86%", "motion": "bends V₂Br₉ groups"}, {"frequency_cm-1": 139, "symmetry": "E1u (⊥ c)", "relative_intensity": 0, "raman_active": false, "kinetic_energy": "Br 95%", "motion": "stretches V–Br"}, {"frequency_cm-1": 166, "symmetry": "A2u (∥ c)", "relative_intensity": 8, "raman_active": false, "kinetic_energy": "Br 84%, V 16%", "motion": "stretches V–Br"}, {"frequency_cm-1": 173, "symmetry": "B1g", "relative_intensity": null, "raman_active": false, "kinetic_energy": "Br 90%", "motion": "stretches V–Br"}, {"frequency_cm-1": 177, "symmetry": "B2u", "relative_intensity": null, "raman_active": false, "kinetic_energy": "Br 96%", "motion": "stretches V–Br symmetrically"}, {"frequency_cm-1": 178, "symmetry": "A1g", "relative_intensity": null, "raman_active": true, "kinetic_energy": "Br 95%", "motion": "stretches V–Br symmetrically"}, {"frequency_cm-1": 247, "symmetry": "A2u (∥ c)", "relative_intensity": 50, "raman_active": false, "kinetic_energy": "V 65%, Br 34%", "motion": "stretches V–Br"}, {"frequency_cm-1": 256, "symmetry": "E1g", "relative_intensity": null, "raman_active": true, "kinetic_energy": "V 73%, Br 27%", "motion": "stretches V–Br antisymmetrically"}, {"frequency_cm-1": 262, "symmetry": "E2u", "relative_intensity": null, "raman_active": false, "kinetic_energy": "V 72%, Br 28%", "motion": "stretches V–Br antisymmetrically"}, {"frequency_cm-1": 270, "symmetry": "E2g", "relative_intensity": null, "raman_active": true, "kinetic_energy": "V 77%, Br 23%", "motion": "stretches V–Br"}, {"frequency_cm-1": 276, "symmetry": "E1u (⊥ c)", "relative_intensity": 100, "raman_active": false, "kinetic_energy": "V 76%, Br 23%", "motion": "stretches V–Br"}, {"frequency_cm-1": 276, "symmetry": "B1g", "relative_intensity": null, "raman_active": false, "kinetic_energy": "V 70%, Br 30%", "motion": "stretches V–Br"}, {"frequency_cm-1": 287, "symmetry": "B2u", "relative_intensity": null, "raman_active": false, "kinetic_energy": "V 77%, Br 23%", "motion": "stretches V–Br symmetrically"}, {"frequency_cm-1": 288, "symmetry": "A1g", "relative_intensity": null, "raman_active": true, "kinetic_energy": "V 76%, Br 24%", "motion": "stretches V–Br symmetrically"}]}, "structure": {"cell": {"a": 7.358, "c": 18.409}, "sites": [["Rb", "2b", 0, 0, 0.25], ["Rb", "4f", "1/3", "2/3", 0.0733], ["V", "4f", "1/3", "2/3", 0.6572], ["Br", "6h", 0.5072, 0.0144, 0.25], ["Br", "12k", 0.1688, 0.3376, 0.5874]], "relaxed_in": "r²SCAN+U+rVV10 (U = 1 eV on V)", "starting_structure": "a calculated one from the Materials Project"}, "ground_state": {"method": "r²SCAN+U+rVV10", "program": "dft", "energy_above_hull_meV_per_atom": 0, "magnetic_order": "ferromagnetic", "kind_of_order_is_decided_in_this_method": false}, "notes_on_the_results": {"notes": ["The Born charges, as means over directions and each element's atoms, are 1.28 for Rb, 2.89 for V and −1.07 for Br. A line's dipole needn't follow from the mean Born charges, since their principal values run from −1.84 to −0.66 for Br.", "The lowest vibration at Γ, at 16 cm⁻¹, is too near zero to tell whether the crystal would distort.", "The remaining notes are on the crystal's structure and ground state.", "The magnetic order is undecided, since the lowest states are too close to rank with confidence.", "The gap depends on the order: in r²SCAN+U+rVV10 and on the same k-points, another state, with opposed spins and no net moment, has a gap that is 0.22 eV wider."]}, "run_times": {"this_property": ["r²SCAN+U+rVV10 finite-difference Γ-point phonons with their ground state (28 atoms, 50 k-points, spin-polarised): 13 min on 16 vCPUs (AMD EPYC).", "r²SCAN+U+rVV10 single point with Berry-phase polarisation, 14 runs (28 atoms, 50 k-points, spin-polarised): 17 s to 1.9 min each on 16 vCPUs (AMD EPYC), summing to 17 min.", "HSE06 single point (28 atoms, 18 k-points, spin-polarised): 14 min on 16 vCPUs (AMD EPYC).", "HSE06 DFPT permittivity and Born charges with their ground state (28 atoms, 18 k-points, further k-points of its own for the field's response, spin-polarised): 15 min on 32 vCPUs (AMD EPYC).", "Together these used 20 vCPU-hours."]}}